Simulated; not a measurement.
{"formula": "Al2(CN2)3", "space_group": "R-3c", "property": "lattice thermal conductivity", "of": {"temperature_K": 600}, "method": {"name": "the phonons' Boltzmann equation with three-phonon, four-phonon and isotope scattering, and wave-like tunnelling between branches, on forces from r²SCAN", "program": "The DFT code, phono3py 4.13 and FourPhonon 1.3, with our own scripts for the force constants", "known_error": "In our test of r²SCAN near 300 K on 44 crystals that are bonded in three dimensions, it lay typically 13% above single crystals' measured values and 50% above polycrystals', and one in ten was off by a factor of 2."}, "notes": ["The crystal is taken as perfectly ordered, and any mixing of its elements on one kind of site, as in a solid solution, would usually lower the conductivity, and greatly if their masses differ widely.", "The conductivity is a mean over directions, for the perfect lattice as it is at 0 K, whether or not that survives to this temperature.", "The force constants were fitted to the forces in 64 randomly displaced supercells, with Born charges found by perturbation theory with r²SCAN.", "The strongest bonds set the cubic forces' share, which says little of a loosely held atom.", "The carriers' medians are weighted by the heat that each mode carries, and that of the free path needn't be the product of the other two. These medians follow whichever modes still carry the heat, so more scattering can raise them.", "Branches are counted from the lowest at each wavevector.", "The phonons' mesh has 225 wavevectors, and a listed mode's share of the heat is that of all its equivalent wavevectors together. The modes nearest Γ also stand for the longer waves that the mesh misses, so their shares, and those of the lowest frequencies, depend on the mesh. The four-phonon rates are sampled at random, so the lifetime and share of a mode that is scattered mostly that way can be far off.", "Tunnelling between branches is in the conductivity, and is left out of the shares of the heat and of the medians.", "The grains' walls are taken to scatter every phonon. The values by axis within one grain have the bulk crystal's tunnelling.", "Wavevectors q are in the reciprocal axes of the conventional cell.", "The remaining notes are on the crystal's structure and ground state.", "The gap in r²SCAN is typically 20 to 30% too narrow, by our tests."], "structure": {"cell": {"a": 5.429, "c": 27.472}, "sites": [["Al", "12c", 0, 0, 0.1652], ["C", "18e", 0.3137, 0, 0.25], ["N", "36f", 0.001, 0.3874, 0.54]], "relaxed_in": "r²SCAN", "starting_structure": "a calculated one from the Alexandria database"}, "values": {"conductivity_W_per_m_K": 6.7, "conductivity_by_axis_W_per_m_K": {"a": 5.6, "b": 5.6, "c": 8.8}, "isotopically_pure_conductivity_W_per_m_K": 6.7, "conductivity_in_100_nm_grains_W_per_m_K": 5.8, "conductivity_by_axis_within_one_100_nm_grain_W_per_m_K": {"a": 5.0, "b": 5.0, "c": 7.5}, "frequency_below_which_heat_is_carried_in_100_nm_grains_cm-1": {"50%": 131, "90%": 365}, "percent_of_heat_by_the_lowest_three_branches_in_100_nm_grains": 52, "lattice_thermal_diffusivity_mm2_per_s": 2.1, "isochoric_heat_capacity_MJ_per_m3_K": 3.11, "heat_carriers": {"median_free_path_nm": 10, "median_speed_km_per_s": 4.2, "median_lifetime_ps": 2.0, "percent_of_heat_capacity_that_carries_half_the_heat": 1.8}, "frequency_below_which_heat_is_carried_cm-1": {"50%": 123, "90%": 344}, "percent_of_heat_by_frequency_cm-1": {"0 to 100": 30, "100 to 150": 36, "150 to 200": 9, "200 to 250": 7, "250 to 300": 4, "300 to 350": 4, "350 to 400": 3, "400 to 450": 2, "over 450": 4}, "percent_of_heat_by_branch": {"1": 18, "2": 26, "3": 12, "4": 11, "5": 8, "6": 2, "7 to 66": 23}, "modes_that_carry_the_most_heat": [{"branch": 2, "at": "q = (0, 1/5, 1/3)", "equivalent_wavevectors": 6, "frequency_cm-1": 75, "speed_km_per_s": 8.6, "lifetime_ps": 5.3, "percent_of_heat": 6.8}, {"branch": 2, "at": "q = (1/5, 0, 1/3)", "equivalent_wavevectors": 6, "frequency_cm-1": 74, "speed_km_per_s": 8.8, "lifetime_ps": 4.9, "percent_of_heat": 6.6}, {"branch": 2, "at": "q = (1/5, 0, 0)", "equivalent_wavevectors": 6, "frequency_cm-1": 62, "speed_km_per_s": 4.0, "lifetime_ps": 8.0, "percent_of_heat": 2.4}, {"branch": 1, "at": "q = (1/5, 0, 0)", "equivalent_wavevectors": 6, "frequency_cm-1": 54, "speed_km_per_s": 3.9, "lifetime_ps": 7.0, "percent_of_heat": 2.1}, {"branch": 1, "at": "q = (1/5, 0, 1/3)", "equivalent_wavevectors": 6, "frequency_cm-1": 64, "speed_km_per_s": 3.9, "lifetime_ps": 7.5, "percent_of_heat": 2.0}, {"branch": 1, "at": "q = (0, 1/5, 1/3)", "equivalent_wavevectors": 6, "frequency_cm-1": 63, "speed_km_per_s": 3.9, "lifetime_ps": 7.2, "percent_of_heat": 1.9}, {"branch": 3, "at": "q = (0, 1/5, 2/3)", "equivalent_wavevectors": 6, "frequency_cm-1": 103, "speed_km_per_s": 5.5, "lifetime_ps": 3.9, "percent_of_heat": 1.6}, {"branch": 4, "at": "q = (0, 1/5, 1/3)", "equivalent_wavevectors": 6, "frequency_cm-1": 113, "speed_km_per_s": 7.3, "lifetime_ps": 1.8, "percent_of_heat": 1.6}], "heat_capacity_weighted_anharmonic_linewidth_percent_of_frequency": 2.9, "cubic_forces_at_classical_thermal_displacements_percent_of_harmonic": 19, "four_phonon_percent_of_heat_carrying_phonons_scattering": 25, "tunnelling_percent_of_conductivity": 16}, "ground_state": {"method": "r²SCAN", "program": "dft", "energy_above_hull_meV_per_atom": 70, "magnetic_order": "none"}, "notes_on_the_results": {"notes": ["The conductivity would be 40% higher without four-phonon scattering, and unchanged in the relaxation-time approximation.", "Our own correction for the longest sound waves, which phono3py's mesh samples poorly, gives 10% of the conductivity.", "Tunnelling isn't calculated again for the mean values without four-phonon scattering, with one isotope of each element and in grains, but is held at 1.1 W/(m K).", "By the fitted force constants, the lowest optical mode at Γ is 89 cm⁻¹, moving the atoms mostly perpendicular to c, with 64% of its kinetic energy on N and 35% on Al; and the lowest mode of the waves that double the cell, at q = (0, 0, 3/2), is 60 cm⁻¹, moving the atoms mostly perpendicular to c, with 54% of its kinetic energy on N, 33% on Al and 13% on C.", "A separate calculation of its harmonic spectrum, by frozen waves, found no imaginary mode at its own wavevectors."]}, "run_times": {"this_property": ["Drawing of randomly displaced supercells: 2 s on 4 vCPUs (Intel Xeon).", "r²SCAN single point, 66 runs: from 6 s (66 atoms, 6 k-points) to 19 s (110 atoms, 2×2×2 k-mesh) on 16 vCPUs, summing to 13 min.", "r²SCAN single point, 2 runs (88 atoms, 3 k-points): 17 to 18 s each on 4 vCPUs (AMD EPYC).", "r²SCAN DFPT permittivity and Born charges with their ground state (22 atoms, 49 k-points, further k-points of its own for the field's response): 12 s on 16 vCPUs (AMD EPYC).", "phono3py and FourPhonon, phonon Boltzmann transport with three-phonon scattering and randomly sampled four-phonon processes, after a fit of force constants to given forces (22 atoms, 225 three-phonon q-points): 3.3 min on 16 vCPUs (Intel Xeon).", "Together these used 4.3 vCPU-hours."]}}